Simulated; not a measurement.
{"formula": "KCd(NO2)3", "space_group": "R3", "property": "band gap", "method": {"name": "HSE06, without phonons or spin–orbit coupling, but for the values that name the coupling", "program": "dft"}, "notes": ["The nitrite ion also absorbs light near 3.5 eV, by an excitation within the ion, which a band gap leaves out (in water at 354 nm: Holliman et al., 2017, Sci. Rep. 7, 11105).", "Coordinates of k are in the reciprocal axes of the conventional cell."], "caution": "The crystal's structure or ground state is in some doubt; see the notes after the results.", "values": {"band_gap_eV": 4.14, "gap_type": "direct", "valence_top_at": "zone-boundary point k = (0.5, 0, 0.5)", "conduction_bottom_at": "zone-boundary point k = (0.5, 0, 0.5)", "least_direct_gap_eV": 4.14, "band_gap_with_spin_orbit_eV": 4.14}, "structure": {"cell": {"a": 7.589, "c": 9.032}, "sites": [["K", "3a", 0, 0, 0], ["Cd", "3a", 0, 0, 0.4726], ["N", "9b", 0.1676, 0.3882, 0.317], ["O", "9b", -0.0004, 0.2331, 0.289], ["O", "9b", 0.1146, 0.7385, 0.4253]], "relaxed_in": "r²SCAN", "starting_structure": "a measured one from the Crystallography Open Database"}, "ground_state": {"method": "r²SCAN", "program": "dft", "energy_above_hull_meV_per_atom": 112, "band_gap_eV": 2.68, "magnetic_order": "none"}, "notes_on_the_results": {"notes": ["Spin–orbit coupling doesn't change the gap in r²SCAN on this structure, and so is taken not to change HSE06's.", "The remaining notes are on the crystal's structure and ground state.", "Learned potentials relaxed some other structures of this formula and put them higher, and DFT didn't calculate them, so one may still be lower."], "on_the_method": {"known_error": "In our tests on crystals other than halides to which it gave 4 to 6 eV, HSE06 missed 14 measured band gaps by 0.4 eV on average, nearly always too narrow, and 28 edges of absorption by as much, either way."}}, "run_times": {"this_property": ["HSE06 single point with band energies (11 atoms, 54 k-points, bands at 2 k-points): 18 s on 16 vCPUs (AMD EPYC).", "r²SCAN+SOC single point with band energies (11 atoms, 54 k-points, with a search for the band edges over many further k-points): 16 s on 16 vCPUs (AMD EPYC).", "Together these used 9.1 vCPU-minutes.", "Of these, the runs added for a study of the band edges with spin–orbit coupling (methods run: r²SCAN+SOC) used 4.3 vCPU-minutes.", "A calculation may also rest on runs that weren't added for it."]}}